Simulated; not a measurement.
{"formula": "Ti3AlO", "space_group": "Pm-3m", "property": "plasma frequency and Fermi velocity", "method": {"name": "r²SCAN", "program": "The DFT code and BoltzTraP2 26.3.1", "known_error": "In our tests on 28 metals, its plasma frequencies missed the measured ones by 13% in the median and were mostly too high, most of all in the magnets Fe and FeSn, at 1.7 and 2.6 times the measured."}, "notes": ["BoltzTraP2 interpolated the bands from 110 irreducible k-points. The sums over the Fermi surface are at 300 K, without spin–orbit coupling. The plasma frequency is Drude's, unscreened. All electrons are taken to have one mean free path λ, which isn't calculated. Correlations that make electrons heavier are left out.", "These are the figures of the magnetic order that is given, and can change much with that order."], "caution": "The crystal's structure or ground state is in some doubt; see the notes after the results.", "values": {"plasma_frequency_eV": 3.38, "rms_fermi_velocity_1e5_m_per_s": 2.5, "resistivity_times_mean_free_path_1e-16_ohm_m2": 11.6, "spin_polarisation_of_current_percent": 4}, "structure": {"cell": {"a": 4.107}, "sites": [["Ti", "3c", 0, 0.5, 0.5], ["Al", "1a", 0, 0, 0], ["O", "1b", 0.5, 0.5, 0.5]], "relaxed_in": "r²SCAN", "starting_structure": "a calculated one from the Open Quantum Materials Database"}, "ground_state": {"method": "r²SCAN", "program": "dft", "energy_above_hull_meV_per_atom": 85, "magnetic_order": "ferromagnetic", "kind_of_order_is_decided_in_this_method": false}, "notes_on_the_results": {"notes": ["The mean plasma frequency is 2.43 eV for the majority spin and 2.35 eV for the minority spin, which add in squares. In these sums the two spins have 0.64 and 0.33 states per eV and atom, with root-mean-square velocities of 2.21 and 2.98 × 10⁵ m/s. With one relaxation time, the current's spin polarisation is 4%, in favour of the majority spin.", "The remaining notes are on the crystal's structure and ground state.", "Another structure of this formula, one from OQMD in space group Cmcm, lies 83 meV per atom below the crystal.", "The magnetic order is undecided, since the lowest states are too close to rank with confidence. DFT often gives a metal weak moments that the real one lacks, so this one's may not be real."]}, "run_times": {"this_property": ["r²SCAN single point with band energies, 2 runs (5 atoms, 1,458 k-points, spin-polarised): 11 s (bands at 56 k-points) and 13 s (bands at 110 k-points) on 4 vCPUs (AMD EPYC).", "r²SCAN single point with band energies (5 atoms, 1,458 k-points, bands at 320 k-points, spin-polarised): 11 s on 16 vCPUs (AMD EPYC).", "BoltzTraP2, band interpolation and Boltzmann transport, 2 runs (5 atoms, 11 bands): 6 s (56 irreducible k-points) and 7 s (110 irreducible k-points) on 4 vCPUs (Intel Xeon).", "Together these used 5.4 vCPU-minutes."]}}